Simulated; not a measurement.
{"formula": "La2Au3Ga", "space_group": "Pmm2", "property": "electric field gradients and quadrupole couplings", "method": {"name": "r²SCAN", "program": "dft", "known_error": "These runs use's own PAW data, which differ from the ground state's."}, "notes": ["The gradients are for atoms at rest. Vzz is the tensor's principal value of largest size. A coupling is the size of eQVzz/h, for the isotope's tabulated quadrupole moment Q (Stone, IAEA, INDC(NDS)-0833, 2021). A site's number counts its element's sites in the structure's order.", "Spin–orbit coupling is left out, which can move the gradients at and beside Au. In our tests it moved some heavy elements' by next to nothing, and Bi's in Bi₂Se₃ by over half."], "caution": "Some of these results are doubtful; see the notes after them.", "values": {"sites": {"La1": {"Vzz_1e21_V_per_m2": 0.87, "asymmetry": 0.73, "isotope": "139La", "quadrupole_coupling_size_MHz": 4.33, "highest_NQR_line_MHz": 0.875}, "La2": {"Vzz_1e21_V_per_m2": -1.13, "asymmetry": 0.91, "isotope": "139La", "quadrupole_coupling_size_MHz": 5.63, "highest_NQR_line_MHz": 1.1}, "Au1": {"Vzz_1e21_V_per_m2": 39.7, "asymmetry": 0.35, "Vzz_axis": "along a", "isotope": "197Au", "quadrupole_coupling_size_MHz": 525, "highest_NQR_line_MHz": 268}, "Au2": {"Vzz_1e21_V_per_m2": 46.2, "asymmetry": 0.27, "Vzz_axis": "along a", "isotope": "197Au", "quadrupole_coupling_size_MHz": 610, "highest_NQR_line_MHz": 309}, "Au3": {"Vzz_1e21_V_per_m2": 42.8, "asymmetry": 0.57, "Vzz_axis": "along a", "isotope": "197Au", "quadrupole_coupling_size_MHz": 566, "highest_NQR_line_MHz": 298}, "Ga": {"Vzz_1e21_V_per_m2": 10.5, "asymmetry": 0.15, "isotope": "69Ga", "quadrupole_coupling_size_MHz": 43.6, "highest_NQR_line_MHz": 21.9}}}, "structure": {"cell": {"a": 3.787, "b": 4.626, "c": 8.193}, "sites": [["La", "1a", 0, 0, 0], ["La", "1b", 0, 0.5, 0.4881], ["Au", "1c", 0.5, 0, 0.3349], ["Au", "1c", 0.5, 0, 0.6763], ["Au", "1d", 0.5, 0.5, 0.141], ["Ga", "1d", 0.5, 0.5, 0.8199]], "relaxed_in": "r²SCAN", "starting_structure": "a calculated one from the Alexandria database"}, "ground_state": {"method": "r²SCAN", "program": "dft", "energy_above_hull_meV_per_atom": 0, "magnetic_order": "none"}, "notes_on_the_results": {"notes": ["By Löwdin's projections in the DFT code, Au1's d orbitals hold 9.63 electrons, and dxy + dx²−y² − (dxz + dyz)/2 − dz² is −0.02, with z along the axis of Vzz; Au2's d orbitals hold 9.59 electrons, and dxy + dx²−y² − (dxz + dyz)/2 − dz² is −0.06, with z along the axis of Vzz; Au3's d orbitals hold 9.61 electrons, and dxy + dx²−y² − (dxz + dyz)/2 − dz² is −0.03, with z along the axis of Vzz. These counts move charge from anions to cations, so they compare only between sites with like neighbours, and to about 0.03 electron. A positive imbalance makes Vzz more positive, but uneven p orbitals, which aren't counted, often outweigh it.", "The gradient at Au1, Au2 and Au3 is less sure than the known error says. Those of linear gold(I) were 11 to 38% too small, and those of square-planar gold(III) up to 1.9 mm/s off, most of all where the measured one is near zero.", "At La1, La2 and Ga, a coarser mesh of k-points may change the gradient by up to a quarter, or by 0.04 × 10²¹ V/m² where it is small.", "Where the asymmetry is near 1, Vzz's sign and axis say little."]}, "run_times": {"this_property": ["r²SCAN single point with electric field gradients (6 atoms, 2,730 k-points): 1.7 min on 4 vCPUs (Intel Xeon).", "r²SCAN single point with electric field gradients on a coarser k-mesh as a check (6 atoms, 1,320 k-points): 84 s on 4 vCPUs (Intel Xeon).", "r²SCAN single point (6 atoms, 594 k-points): 51 s on 4 vCPUs (AMD EPYC).", "Together these used 16 vCPU-minutes."]}}